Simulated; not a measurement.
{"formula": "Ca3Al2P4", "space_group": "C2/c", "property": "point defect", "of": {"defect": "P vacancy", "site": ["P", "8f", 0.1558, 0.0859, 0.9359]}, "method": {"name": "r²SCAN supercell at one k-point, searched from several starting structures in PBEsol, corrected for its size, and set against HSE06's band edges", "program": "VASP 6.6.1, with our DFT code for the band edges and the permittivity, and pydefect 0.10.1 for the correction", "known_error": "Seven anion vacancies' levels were 0.6 eV from measured ones on average; formation energies were 0.5 eV off for Schottky and Frenkel pairs, nearly all in halides, and a like calculation of neutral oxygen vacancies was 0.8 eV off."}, "notes": ["The remaining notes are on the crystal's structure and ground state.", "The gap in r²SCAN is typically 20 to 30% too narrow, by our tests."], "caution": "Some of these results are doubtful; see the notes after them.", "structure": {"cell": {"a": 12.631, "b": 9.821, "c": 6.46, "beta": 90.39}, "sites": [["Ca", "4e", 0, 0.0986, 0.25], ["Ca", "8f", 0.1206, 0.3708, 0.972], ["Al", "8f", 0.2037, 0.124, 0.5892], ["P", "8f", 0.1136, 0.3281, 0.4765], ["P", "8f", 0.1558, 0.0859, 0.9359]], "relaxed_in": "r²SCAN", "starting_structure": "a calculated one from the Materials Project"}, "values": {"host_band_gap_eV": 1.93, "stable_charges": [3, 2, 1, 0, -1], "transition_levels": [{"charges": "+3/+2", "above_valence_band_eV": 0.04, "below_conduction_band_eV": 1.89}, {"charges": "+2/+1", "above_valence_band_eV": 0.18, "below_conduction_band_eV": 1.75}, {"charges": "+1/0", "above_valence_band_eV": 1.4, "below_conduction_band_eV": 0.53}, {"charges": "0/-1", "above_valence_band_eV": 1.7, "below_conduction_band_eV": 0.23}], "formation_energy_with_fermi_level_at_valence_band_top_eV": {"+3": 0.19, "+2": 0.23, "+1": 0.41, "0": 1.81, "-1": 3.51, "-2": 5.7, "-3": 7.81}, "formation_energy_with_fermi_level_in_mid_gap_eV": 1.38, "growth_for_these_energies": {"favours_the_defect": "most", "chemical_potentials_from_elements_at_0_K_eV": {"P": -1.8}, "in_equilibrium_with": ["elemental Al", "solid Ca₃AlP₃ (structure by analogy)"]}, "opposite_growth": {"chemical_potentials_from_elements_at_0_K_eV": {"P": -0.24}, "in_equilibrium_with": ["solid AlP from the Materials Project", "solid Ca₅P₈ from the Materials Project"], "adds_to_formation_energy_eV": 1.57}, "unpaired_electrons": {"+3": 0, "+2": 1, "+1": 0, "0": 1, "-1": 0}, "capture_of_a_carrier": {"charge_before": 0, "captures": "hole", "zero_phonon_line_eV": 1.4, "relaxation_energy_eV": 0.4, "mean_phonon_energy_meV": 32, "huang_rhys_factor": 12.6, "classical_barrier_to_nonradiative_capture_eV": 0.62, "emission_peak_if_radiative_eV": 1.0, "emission_width_at_300_K_eV": 0.36}}, "ground_state": {"method": "r²SCAN", "program": "our DFT code", "energy_above_hull_meV_per_atom": 0, "magnetic_order": "none"}, "notes_on_the_results": {"notes": ["Charges from +3 to −3 were calculated, in a supercell of 54 atoms whose images lie 9.8 Å apart. There, at one mean-value k-point, away from Γ, VASP relaxed 19 defect structures with PBEsol, and then, with r²SCAN, the best at each charge that the defect held. A relaxation stops, often at its first step in the second functional, once it is predicted to gain under 4 meV more in the first or 8 meV in the second, and that gain is counted. One that runs out of steps may have up to 50 meV left. The size correction (after Kumagai and Oba) uses a static permittivity of 14 to 22 by axis. Of two sites it is on the one that is lowest at a charge of +3, by 0.33 eV in PBEsol. Its other charges were started only there, and on another site its levels may differ.", "Aligned by the mean electrostatic potential, HSE06's valence-band top lies 0.26 eV below r²SCAN's, and its conduction-band bottom 0.11 eV above r²SCAN's, whose gap is 1.56 eV with the supercell's settings. Unless it is said below, a deep level stays put while those edges move, so its depth changes by that edge's shift.", "At a charge of +3, its 2 nearest Al (at first 2.36 Å away) move about 0.5 Å outwards, and its 2 nearest Ca (at first 2.84 Å away) move about 0.1 Å outwards. At a charge of +2, with one unpaired electron and 66% of the atoms' spin on four P, two Al and two Ca, its 2 nearest Al (at first 2.36 Å away) move about 0.15 Å outwards, and its 2 nearest Ca (at first 2.84 Å away) move about 0.05 Å outwards. At a charge of +1, its 2 nearest Al (at first 2.36 Å away) move about 0.25 Å inwards, and its 2 nearest Ca (at first 2.84 Å away) move about 0.05 Å outwards. At a charge of 0, with one unpaired electron and 40% of the atoms' spin on two Al, its 2 nearest Al (at first 2.36 Å away) move about 0.2 Å inwards, and its 2 nearest Ca (at first 2.84 Å away) move by under 0.05 Å on average. At a charge of −1, its 2 nearest Al (at first 2.36 Å away) move about 0.15 Å inwards, and its 2 nearest Ca (at first 2.84 Å away) move about 0.05 Å inwards.", "At a charge of −3 it or the atoms near it can rearrange, but the best such structure that was found misses being stable by 0.44 eV where it comes nearest: one Al atom nearby moves 1.5 Å towards the site, and then has 1 P at 2.51 Å, 1 Al at 2.61 Å and 3 Ca at 2.97 to 3.06 Å.", "At a charge of 0 the defect can capture a hole from the valence-band top, which frees 1.40 eV. The atoms then move, by 2.8 amu^½ Å in mass-weighted distance, and give 0.40 eV to phonons, so the emission peaks at 1.00 eV. Of that relaxation, 0.12 eV is the correction for the cell's size, mostly for the ions' polarisation beyond it. The motion and its forces are only those within the cell. By the forces that set off that motion, the phonons' mean energy is 32 meV, and so the Huang–Rhys factor is 13. That makes the band 0.27 eV wide at half its height in the cold, and 0.36 eV at 300 K. The two states' parabolas cross 0.62 eV up, which is the classical barrier to capture without light. Any error in HSE06's gap passes into these energies. Stiff modes rule the phonons' mean energy, so the Huang–Rhys factor is a lower bound. In our tests in GaN, this method's emission peaks were 0.15 to 0.9 eV too low.", "That near the valence-band top, and at so high a charge, (+3/+2) and (+2/+1) may not lie in the gap at all, given the error of the correction for the cell's size.", "The level (+3/+2) lies inside r²SCAN's own valence band, and would leave the gap if it moved with that edge to HSE06's. The level (+2/+1) lies inside r²SCAN's own valence band, and would leave the gap if it moved with that edge to HSE06's. The charge +2 is stable by only 0.07 eV, which is within this method's error, so it may not be stable at all. Only the nearest neighbours are listed, so longer bonds may be left out."]}, "run_times": {"this_property": ["Our DFT code, r²SCAN single point (18 atoms, 24 k-points): 9 s on 4 vCPUs (Intel Xeon Platinum 8375C).", "Our DFT code, HSE06 single point with band energies (18 atoms, 36 k-points, bands at 1 k-point): 3.3 min on 16 vCPUs (AMD EPYC).", "Our DFT code, r²SCAN single point with band energies (18 atoms, 50 k-points, bands at 4 k-points): 17 s on 4 vCPUs (Intel Xeon 6975P-C).", "Our DFT code, r²SCAN DFPT Γ-point phonons, permittivity and Born charges with their ground state (18 atoms, 48 k-points, further k-points of its own for the field's response): 5.5 min on 4 vCPUs (Intel Xeon 6975P-C).", "pydefect, finite-size charge corrections, 25 runs: 2 to 3 s each on 4 vCPUs, summing to 58 s.", "Its runs, timed or not, include those on the perfect crystal, and any on an element, but not those behind its hull of competing phases."]}}